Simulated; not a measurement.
{"formula": "Sr3S2I2", "space_group": "C2/m", "property": "spin–orbit splittings at the band edges", "method": {"name": "r²SCAN with spin–orbit coupling", "program": "dft", "known_error": "In our tests on 11 semiconductors with no atom heavier than tellurium, r²SCAN's split-off energies were typically 5% under the measured ones (in Carrier and Wei, arXiv:cond-mat/0403409), while its gaps are usually too narrow, and its spin splittings have had only one test against measurement (Sakano et al., arXiv:1205.3005)."}, "notes": ["The bands, and so the gap, were made self-consistent with spin–orbit coupling, with no atom moved.", "The crystal has an inversion, which with time reversal keeps every level twofold, so no band's spins are split.", "Coordinates of k are in the reciprocal axes of the conventional cell.", "The remaining notes are on the crystal's structure and ground state.", "The gap in r²SCAN+rVV10 is typically 20 to 30% too narrow, by our tests."], "values": {"r²SCAN_gap_without_the_coupling_eV": 3.39, "r²SCAN_gap_with_the_coupling_eV": 3.31, "valence_top_at": "Γ", "conduction_bottom_at": "zone-boundary point k = (1, 0, 0)", "valence_split_off_energy_eV": 0.28, "valence_spin_splitting_meV": 0, "valence_spin_splitting_coefficient_α_eV_Å": 0, "conduction_spin_splitting_meV": 0, "conduction_spin_splitting_coefficient_α_eV_Å": 0}, "structure": {"cell": {"a": 14.441, "b": 4.281, "c": 8.089, "beta": 97.75}, "sites": [["Sr", "2a", 0, 0, 0], ["Sr", "4i", 0.234, 0, 0.7757], ["S", "4i", 0.3691, 0, 0.0828], ["I", "4i", 0.1226, 0, 0.3832]], "relaxed_in": "r²SCAN+rVV10", "starting_structure": "a calculated one from the Alexandria database"}, "ground_state": {"method": "r²SCAN+rVV10", "program": "dft", "energy_above_hull_meV_per_atom": 64, "magnetic_order": "none"}, "notes_on_the_results": {"notes": ["Without the coupling, the valence edge at Γ has three levels within 220 meV. With it, the second pair of levels there lies 91 meV lower than the first, and the third 372 meV lower. That fits one threefold level which the crystal field has split, with a split-off energy of 277 meV, though the levels' orbitals weren't examined.", "Without the coupling, the conduction edge isn't a threefold level that lies clear of the other bands, so it gets no split-off energy."]}, "run_times": {"this_property": ["r²SCAN single point, 2 runs (7 atoms): 12 s (48 k-points) and 30 s (200 k-points) on 4 vCPUs (Intel Xeon).", "r²SCAN single point with band energies, 2 runs (7 atoms, 48 k-points): 15 s (bands at 10 k-points) and 36 s (bands at 85 k-points) on 4 vCPUs (Intel Xeon).", "r²SCAN+SOC single point with band energies (7 atoms, 48 k-points, with a search for the band edges over many further k-points): 9 s on 16 vCPUs (Intel Xeon).", "Together these used 8.6 vCPU-minutes."]}}